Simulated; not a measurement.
{"formula": "Li2ZnSnTe4", "space_group": "Pc", "property": "Mössbauer parameters", "of": {"nucleus": "119Sn"}, "method": {"name": "r²SCAN+rVV10", "program": "dft", "known_error": "In our tests its isomer shifts missed 27 measured ones by 0.12 mm/s on average, and its splittings were typically a quarter off, and too large for tin(II)."}, "notes": ["The parameters are for atoms at rest. Velocities are for the γ ray of 23.87 keV. The splitting has the sign of eQVzz, for the excited level's tabulated quadrupole moment Q of −132 mb (Stone, IAEA, INDC(NDS)-0833, 2021).", "The isomer shift is against CaSnO₃ or SnO₂, from the density at the nucleus by a straight line that is fitted to the measured shifts of 27 sites. How well it ranks similar crystals hasn't been tested.", "Spin–orbit coupling is left out, which can move the gradients at and beside Sn and Te. In our tests it moved some heavy elements' by next to nothing, and Bi's in Bi₂Se₃ by over half.", "The remaining notes are on the crystal's structure and ground state.", "The gap in r²SCAN+rVV10 is typically 20 to 30% too narrow, by our tests.", "With spin–orbit coupling a gap in r²SCAN+rVV10 is usually too narrow, so it needn't be nearer the real one than the gap without."], "structure": {"cell": {"a": 7.272, "b": 7.598, "c": 11.565, "beta": 129.02}, "sites": [["Li", "2a", 0, 0.1571, 0], ["Li", "2a", 0.2607, 0.3354, 0.757], ["Zn", "2a", 0.7549, 0.3245, 0.2504], ["Sn", "2a", 0.5069, 0.1722, 0.503], ["Te", "2a", 0.1174, 0.3293, 0.2491], ["Te", "2a", 0.3871, 0.1707, 0.0086], ["Te", "2a", 0.6344, 0.3471, 0.7535], ["Te", "2a", 0.8837, 0.1847, 0.4992]], "relaxed_in": "r²SCAN+rVV10", "starting_structure": "a guess, made by putting other elements into another crystal's structure, and relaxing or resizing it with learned potentials"}, "values": {"sites": {"Sn": {"isomer_shift_mm_per_s": 1.79, "quadrupole_splitting_mm_per_s": -0.08, "Vzz_1e21_V_per_m2": 0.99, "asymmetry": 0.25, "Vzz_axis": "at 61° to its shortest bond (to Te)"}}}, "ground_state": {"method": "r²SCAN+rVV10", "program": "dft", "energy_above_hull_meV_per_atom": 6, "magnetic_order": "none"}, "notes_on_the_results": {"notes": ["By Löwdin's projections, Sn's valence shell holds 1.36 s and 2.24 p electrons, of which the p orbital along the axis of Vzz holds 0.74 electrons, and the two across it 0.75 each on average. These counts move charge from anions to cations, so they compare only between sites with like neighbours, and to about 0.03 electron. In our tests an imbalance of under 0.2 electron followed the gradient poorly. In a few test crystals an s electron was worth about +3.6 mm/s of shift, and a p electron −0.4."]}, "run_times": {"this_property": ["r²SCAN+rVV10 single point with electric field gradients (16 atoms, 80 k-points): 30 s on 16 vCPUs (Intel Xeon).", "r²SCAN+rVV10 single point (16 atoms, 80 k-points): 48 s on 16 vCPUs (Intel Xeon).", "Together these used 21 vCPU-minutes."]}}